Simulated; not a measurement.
{"formula": "FeSn3(PO4)6", "space_group": "R3", "property": "Bader charges", "method": {"name": "r²SCAN+U (U = 2.5 eV on Fe), with Bader's analysis of the density", "program": "our DFT code", "known_error": "In our tests on over 100 crystals, our DFT code's and VASP's mean charges of an element differed by 0.01 e in the median, and by about 0.3 e at most, in perchlorates, where our DFT code's match a calculation with all the electrons."}, "notes": ["Sites are numbered by element in the order of the structure's list, and are given only where an element's atoms differ by 0.05 e or more.", "A Bader charge is not an oxidation state: in a salt it's usually smaller, and in an alloy it also counts how the atoms share the space.", "Our own script averages the atoms' charges, and gives any maximum of the density on a bond between two like atoms of a non-metal or metalloid to those atoms.", "The values leave out spin–orbit coupling.", "The remaining notes are on the crystal's structure and ground state.", "In our tests on oxides, the gap in r²SCAN with a U missed measured ones by 0.5 eV on average, and was about as often too wide as too narrow.", "r²SCAN+U can choose the wrong magnetic order, or give one to a crystal that really has none."], "caution": "The crystal's structure or ground state is in some doubt; see the notes after the results.", "structure": {"cell": {"a": 8.572, "c": 22.273}, "sites": [["Fe", "3a", 0, 0, -0.0005], ["Sn", "3a", 0, 0, 0.2149], ["Sn", "3a", 0, 0, 0.4967], ["Sn", "3a", 0, 0, 0.71], ["P", "9b", -0.0009, 0.2896, 0.1058], ["P", "9b", -0.0013, 0.7118, 0.6062], ["O", "9b", -0.0278, 0.7959, 0.2673], ["O", "9b", 0.0421, 0.2084, 0.0506], ["O", "9b", 0.0774, 0.2181, 0.7635], ["O", "9b", 0.0076, 0.8083, 0.5479], ["O", "9b", 0.1788, 0.7326, 0.3257], ["O", "9b", 0.1376, 0.4745, 0.8295], ["O", "9b", 0.1356, 0.4896, 0.1085], ["O", "9b", 0.1901, 0.7478, 0.6201]], "relaxed_in": "r²SCAN+U (U = 2.5 eV on Fe)", "starting_structure": "a calculated one from the Materials Project"}, "values": {"mean_charges_e": {"Fe": 2.08, "Sn": 2.8, "P": 3.92, "O": -1.42}, "charges_of_unlike_sites_e": {"O1": -1.46, "O2": -1.27, "O3": -1.41, "O4": -1.49, "O5": -1.44, "O6": -1.48, "O7": -1.47, "O8": -1.31}, "mean_basin_volumes_Å3": {"Fe": 7.4, "Sn": 9.3, "P": 2.8, "O": 16.6}}, "ground_state": {"method": "r²SCAN+U", "program": "our DFT code", "energy_above_hull_meV_per_atom": 102, "magnetic_order": "ferromagnetic"}, "notes_on_the_results": {"notes": ["The basins leave out 5% of the cell, where the density is under 0.001 electrons per bohr³.", "The remaining notes are on the crystal's structure and ground state.", "The crystal's relaxation moved far from the starting structure."]}, "run_times": {"this_property": ["Our DFT code, r²SCAN+U single point with Bader charges (34 atoms, 128 k-points, spin-polarised): 88 s on 16 vCPUs (AMD EPYC)."]}}